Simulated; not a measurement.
{"formula": "TiMnIrGa", "space_group": "I-4m2", "property": "Mössbauer parameters", "of": {"nucleus": "193Ir"}, "method": {"name": "r²SCAN", "program": "dft", "known_error": "These runs use the DFT code's usual PAW data, as the ground state did."}, "notes": ["The hyperfine field rests on the calculated magnetic order, leaves out its orbital and dipolar parts, which can be as large, and isn't given as a value. It has hardly been tested at this nucleus, and may be several times off.", "Spin–orbit coupling is left out, which can move the gradients at and beside Ir. In our tests it moved some heavy elements' by next to nothing, and Bi's in Bi₂Se₃ by over half.", "The gradients are those of the magnetic state, whose order, uneven filling of the orbitals or slight distortion can give a site a gradient or an asymmetry that the structure's symmetry forbids.", "The remaining notes are on the crystal's structure and ground state.", "r²SCAN can choose the wrong magnetic order, or give one to a crystal that really has none."], "caution": "The crystal's structure or ground state is in some doubt; see the notes after the results.", "values": {"sites": {"Ir": {"isomer_shift_mm_per_s": 0.63, "quadrupole_splitting_mm_per_s": -0.22, "Vzz_1e21_V_per_m2": -1.43, "asymmetry": 0, "Vzz_axis": "along c (towards a neighbouring Mn)", "contact_hyperfine_field_T": null}}}, "structure": {"cell": {"a": 4.442, "c": 5.847}, "sites": [["Ti", "2a", 0, 0, 0], ["Mn", "2c", 0, 0.5, 0.25], ["Ir", "2d", 0, 0.5, 0.75], ["Ga", "2b", 0, 0, 0.5]], "relaxed_in": "r²SCAN", "starting_structure": "a calculated one from the Open Quantum Materials Database"}, "ground_state": {"method": "r²SCAN", "program": "dft", "energy_above_hull_meV_per_atom": 28, "magnetic_order": "antiferromagnetic"}, "notes_on_the_results": {"notes": ["The parameters are for atoms at rest. Velocities are for the γ ray of 73 keV. The splitting has the sign of eQVzz, for the ground level's tabulated quadrupole moment Q of +751 mb (Stone, IAEA, INDC(NDS)-0833, 2021).", "At Ir the calculation gives a contact hyperfine field of zero.", "By Löwdin's projections in the DFT code, Ir's d orbitals hold 8.05 electrons, and dxy + dx²−y² − (dxz + dyz)/2 − dz² is +0.03, with z along the axis of Vzz. These counts move charge from anions to cations, so they compare only between sites with like neighbours, and to about 0.03 electron. A positive imbalance makes Vzz more positive, but uneven p orbitals, which aren't counted, often outweigh it.", "The isomer shift is against Ir metal, from the density at the nucleus by a straight line that is fitted to the measured shifts of 7 sites. So few sites make the known error itself unsure, and five of them are complex ions, which we calculated in salts of our own choice.", "The remaining notes are on the crystal's structure and ground state.", "The crystal's relaxation began in space group F-43m with 4 atoms in the primitive cell, and didn't keep that symmetry.", "Calculated moments can open a gap as narrow as this crystal's in one that is really a metal, as r²SCAN's do in TaSe₂, though a real gap may also be wider."]}, "run_times": {"this_property": ["r²SCAN single point with electric field gradients (16 atoms, 1,024 k-points, spin-polarised): 3.0 min on 16 vCPUs (Intel Xeon).", "r²SCAN single point (16 atoms, 1,024 k-points, spin-polarised): 82 s on 16 vCPUs (AMD EPYC).", "Together these used 70 vCPU-minutes."]}}